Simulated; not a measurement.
{"series": "Binding of L, with a charge of 0, to give Cu(II) with 2 × L, at a net charge of +2", "what_changes": "the ligand L", "about": "These values are gathered from the members' own records, and the series may have further members that aren't given here. A pair of members is compared in the methods that have both. The methods disagree on it if two put it in opposite orders, each by more than any stated margin, and it's otherwise too close to tell if one is within that margin. Signs are counted likewise. A percentage is null where the mean size is within the margin. Agreement between methods doesn't show that they're right.", "quantities": [{"quantity": "log₁₀ K of binding, with 12 outer waters", "methods_and_checks": ["Single points in def2-TZVPD and SMD water, with any CCSD(T) in a local approximation (DLPNO) and near its basis limit, on B3LYP-D4's structures and vibrations of the lowest forms that a learned potential proposed, at 25 °C. Any CCSD(T) has ωB97M-V's outer waters. All methods share their arrangements, which scatter by about 6 kJ/mol a solute, so small differences between members may be chance. Against 553 binding constants that were measured, or follow from measured constants, ωB97M-V's values with 12 outer waters were 2.5 powers of ten off on average (50% of their mean size), with a mean error of +1.8. The other methods' average misses were: PBE0-D3(BJ) 3.3, r²SCAN-D4 2.9, CCSD(T) 2.5 (on 131). Between like-charged cases that differ only in the ion or the ligand, the 2741 changes were off by 67% of their measured mean size, and 92% of the 1754 of a power of ten or more had the right sign. Within one oxidation state, the 2708 changes were off by 67% of their measured mean size, and 92% of the 1736 of a power of ten or more had the right sign. The check of ωB97M-V, whose marks were 2 powers of ten, 50% and 85%, was missed."], "members": [{"member": "1,2,4-triazole, as C₂H₃N₃", "note": "[Cu(C₂H₃N₃)(H₂O)₅]²⁺ + C₂H₃N₃ ⇌ [Cu(C₂H₃N₃)₂(H₂O)₃]²⁺ + 2 H₂O.", "ωB97M-V": 4.6, "PBE0-D3(BJ)": 5.5, "r²SCAN-D4": 4.9}, {"member": "ammonia, as NH₃", "note": "[Cu(NH₃)(H₂O)₄]²⁺ + NH₃ ⇌ [Cu(NH₃)₂(H₂O)₄]²⁺.", "ωB97M-V": 5.5, "PBE0-D3(BJ)": 4.6, "r²SCAN-D4": 4.9}, {"member": "benzotriazole, as C₆H₅N₃", "note": "[Cu(C₆H₅N₃)(H₂O)₅]²⁺ + C₆H₅N₃ ⇌ [Cu(C₆H₅N₃)₂(H₂O)₄]²⁺ + H₂O. Its record lists a doubt.", "ωB97M-V": 3.5, "PBE0-D3(BJ)": 2.7, "r²SCAN-D4": 3.8}, {"member": "ethanolamine, as C₂H₇NO", "note": "[Cu(C₂H₇NO)(H₂O)₄]²⁺ + C₂H₇NO ⇌ [Cu(C₂H₇NO)₂(H₂O)₂]²⁺ + 2 H₂O.", "ωB97M-V": 6.6, "PBE0-D3(BJ)": 6.6, "r²SCAN-D4": 6.1}, {"member": "ethylenediamine, as C₂H₈N₂", "note": "[Cu(C₂H₈N₂)(H₂O)₃]²⁺ + C₂H₈N₂ ⇌ [Cu(C₂H₈N₂)₂(H₂O)]²⁺ + 2 H₂O. Its record lists a doubt.", "ωB97M-V": 12.0, "PBE0-D3(BJ)": 11.9, "r²SCAN-D4": 10.6}, {"member": "hydroxylamine, as NH₂OH", "note": "[Cu(NH₂OH)(H₂O)₅]²⁺ + NH₂OH ⇌ [Cu(NH₂OH)₂(H₂O)₄]²⁺ + H₂O.", "ωB97M-V": 3.6, "PBE0-D3(BJ)": 3.7, "r²SCAN-D4": 4.0}, {"member": "imidazole, as C₃H₄N₂", "note": "[Cu(C₃H₄N₂)(H₂O)₄]²⁺ + C₃H₄N₂ ⇌ [Cu(C₃H₄N₂)₂(H₂O)₃]²⁺ + H₂O.", "ωB97M-V": 4.9, "PBE0-D3(BJ)": 3.9, "r²SCAN-D4": 4.8}, {"member": "pyrazole, as C₃H₄N₂", "note": "[Cu(C₃H₄N₂)(H₂O)₅]²⁺ + C₃H₄N₂ ⇌ [Cu(C₃H₄N₂)₂(H₂O)₄]²⁺ + H₂O.", "ωB97M-V": 4.9, "PBE0-D3(BJ)": 5.0, "r²SCAN-D4": 4.0}], "agreement": {"margin": 0.5, "all methods": {"on_each_member's_sign": {"agree": 8, "disagree": 0}, "on_each_pair's_order": {"agree": 18, "disagree": 2, "too_close_to_tell": 8}}, "PBE0-D3(BJ) against ωB97M-V": {"on_each_member's_sign": {"agree": 8, "disagree": 0}, "on_each_pair's_order": {"agree": 21, "disagree": 1, "too_close_to_tell": 6}, "mean_difference": -0.213, "mean_absolute_difference_as_percent_of_the_mean_size": 8.6, "mean_absolute_difference_in_changes_between_members_as_percent_of_their_mean_size": 27.3}, "r²SCAN-D4 against ωB97M-V": {"on_each_member's_sign": {"agree": 8, "disagree": 0}, "on_each_pair's_order": {"agree": 20, "disagree": 0, "too_close_to_tell": 8}, "mean_difference": -0.313, "mean_absolute_difference_as_percent_of_the_mean_size": 9.9, "mean_absolute_difference_in_changes_between_members_as_percent_of_their_mean_size": 28.1}}}, {"quantity": "log₁₀ K of binding, with no outer waters", "methods_and_checks": ["Single points in def2-TZVPD and SMD water, with any CCSD(T) in a local approximation (DLPNO) and near its basis limit, on B3LYP-D4's structures and vibrations of the lowest forms that a learned potential proposed, at 25 °C. Each species' form was chosen by ωB97M-V, allowing for outer waters, and so needn't be its lowest without them, or in another method. Against 553 binding constants that were measured, or follow from measured constants, ωB97M-V's values with no outer waters were 9.3 powers of ten off on average (185% of their mean size), with a mean error of +9.3. The other methods' average misses were: PBE0-D3(BJ) 10.0, r²SCAN-D4 10.1, LC-ωPBE-D3(BJ) 10.4, CCSD(T) 9.1 (on 188). Between like-charged cases that differ only in the ion or the ligand, the 2741 changes were off by 121% of their measured mean size, and 93% of the 1754 of a power of ten or more had the right sign. Within one oxidation state, the 2708 changes were off by 120% of their measured mean size, and 93% of the 1736 of a power of ten or more had the right sign. The check of ωB97M-V, whose marks were 2 powers of ten, 50% and 85%, was missed."], "members": [{"member": "1,2,4-triazole, as C₂H₃N₃", "note": "[Cu(C₂H₃N₃)(H₂O)₅]²⁺ + C₂H₃N₃ ⇌ [Cu(C₂H₃N₃)₂(H₂O)₃]²⁺ + 2 H₂O.", "ωB97M-V": 2.2, "PBE0-D3(BJ)": 3.3, "r²SCAN-D4": 2.5, "LC-ωPBE-D3(BJ)": 4.7}, {"member": "ammonia, as NH₃", "note": "[Cu(NH₃)(H₂O)₄]²⁺ + NH₃ ⇌ [Cu(NH₃)₂(H₂O)₄]²⁺.", "ωB97M-V": 7.8, "PBE0-D3(BJ)": 8.1, "r²SCAN-D4": 8.4, "LC-ωPBE-D3(BJ)": 8.0}, {"member": "benzotriazole, as C₆H₅N₃", "note": "[Cu(C₆H₅N₃)(H₂O)₅]²⁺ + C₆H₅N₃ ⇌ [Cu(C₆H₅N₃)₂(H₂O)₄]²⁺ + H₂O. Its record lists a doubt.", "ωB97M-V": 2.1, "PBE0-D3(BJ)": 2.4, "r²SCAN-D4": 2.4, "LC-ωPBE-D3(BJ)": 3.9}, {"member": "ethanolamine, as C₂H₇NO", "note": "[Cu(C₂H₇NO)(H₂O)₄]²⁺ + C₂H₇NO ⇌ [Cu(C₂H₇NO)₂(H₂O)₂]²⁺ + 2 H₂O.", "ωB97M-V": 8.2, "PBE0-D3(BJ)": 8.8, "r²SCAN-D4": 8.6, "LC-ωPBE-D3(BJ)": 10.0}, {"member": "ethylenediamine, as C₂H₈N₂", "note": "[Cu(C₂H₈N₂)(H₂O)₃]²⁺ + C₂H₈N₂ ⇌ [Cu(C₂H₈N₂)₂(H₂O)₂]²⁺ + H₂O. Its record lists a doubt.", "ωB97M-V": 15.0, "PBE0-D3(BJ)": 16.0, "r²SCAN-D4": 15.5, "LC-ωPBE-D3(BJ)": 17.3}, {"member": "hydroxylamine, as NH₂OH", "note": "[Cu(NH₂OH)(H₂O)₅]²⁺ + NH₂OH ⇌ [Cu(NH₂OH)₂(H₂O)₄]²⁺ + H₂O.", "ωB97M-V": 3.8, "PBE0-D3(BJ)": 5.0, "r²SCAN-D4": 5.6, "LC-ωPBE-D3(BJ)": 5.0}, {"member": "imidazole, as C₃H₄N₂", "note": "[Cu(C₃H₄N₂)(H₂O)₄]²⁺ + C₃H₄N₂ ⇌ [Cu(C₃H₄N₂)₂(H₂O)₄]²⁺.", "ωB97M-V": 5.6, "PBE0-D3(BJ)": 5.5, "r²SCAN-D4": 6.0, "LC-ωPBE-D3(BJ)": 6.2}, {"member": "pyrazole, as C₃H₄N₂", "note": "[Cu(C₃H₄N₂)(H₂O)₅]²⁺ + C₃H₄N₂ ⇌ [Cu(C₃H₄N₂)₂(H₂O)₄]²⁺ + H₂O.", "ωB97M-V": 3.5, "PBE0-D3(BJ)": 4.1, "r²SCAN-D4": 3.7, "LC-ωPBE-D3(BJ)": 5.0}], "agreement": {"margin": 0.5, "all methods": {"on_each_member's_sign": {"agree": 8, "disagree": 0}, "on_each_pair's_order": {"agree": 22, "disagree": 0, "too_close_to_tell": 6}}, "PBE0-D3(BJ) against ωB97M-V": {"on_each_member's_sign": {"agree": 8, "disagree": 0}, "on_each_pair's_order": {"agree": 24, "disagree": 0, "too_close_to_tell": 4}, "mean_difference": 0.625, "mean_absolute_difference_as_percent_of_the_mean_size": 10.8, "mean_absolute_difference_in_changes_between_members_as_percent_of_their_mean_size": 11.3}, "r²SCAN-D4 against ωB97M-V": {"on_each_member's_sign": {"agree": 8, "disagree": 0}, "on_each_pair's_order": {"agree": 24, "disagree": 0, "too_close_to_tell": 4}, "mean_difference": 0.563, "mean_absolute_difference_as_percent_of_the_mean_size": 9.3, "mean_absolute_difference_in_changes_between_members_as_percent_of_their_mean_size": 9.9}, "LC-ωPBE-D3(BJ) against ωB97M-V": {"on_each_member's_sign": {"agree": 8, "disagree": 0}, "on_each_pair's_order": {"agree": 23, "disagree": 0, "too_close_to_tell": 5}, "mean_difference": 1.49, "mean_absolute_difference_as_percent_of_the_mean_size": 24.7, "mean_absolute_difference_in_changes_between_members_as_percent_of_their_mean_size": 19.8}}}, {"quantity": "the product's shortest bond from the centre to that ligand, in Å", "methods_and_checks": ["B3LYP-D4 in C-PCM water, with no outer waters. Each species' form was chosen by ωB97M-V, allowing for outer waters, and so needn't be its lowest without them, or in another method."], "members": [{"member": "1,2,4-triazole, as C₂H₃N₃", "note": "In [Cu(C₂H₃N₃)₂(H₂O)₃]²⁺.", "B3LYP-D4": 1.975}, {"member": "ammonia, as NH₃", "note": "In [Cu(NH₃)₂(H₂O)₄]²⁺.", "B3LYP-D4": 1.988}, {"member": "benzotriazole, as C₆H₅N₃", "note": "In [Cu(C₆H₅N₃)₂(H₂O)₄]²⁺.", "B3LYP-D4": 2.005}, {"member": "ethanolamine, as C₂H₇NO", "note": "In [Cu(C₂H₇NO)₂(H₂O)₂]²⁺.", "B3LYP-D4": 1.994}, {"member": "ethylenediamine, as C₂H₈N₂", "note": "In [Cu(C₂H₈N₂)₂(H₂O)₂]²⁺.", "B3LYP-D4": 2.05}, {"member": "hydroxylamine, as NH₂OH", "note": "In [Cu(NH₂OH)₂(H₂O)₄]²⁺.", "B3LYP-D4": 1.987}, {"member": "imidazole, as C₃H₄N₂", "note": "In [Cu(C₃H₄N₂)₂(H₂O)₄]²⁺.", "B3LYP-D4": 1.987}, {"member": "pyrazole, as C₃H₄N₂", "note": "In [Cu(C₃H₄N₂)₂(H₂O)₄]²⁺.", "B3LYP-D4": 1.989}]}]}